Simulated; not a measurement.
{"formula": "ZrIn3", "space_group": "I4/mmm", "property": "plasma frequency and Fermi velocity", "method": {"name": "r²SCAN", "program": "Our DFT code and BoltzTraP2 26.3.1", "known_error": "In our tests on 28 metals, its plasma frequencies missed the measured ones by 13% in the median and were mostly too high, most of all in the magnets Fe and FeSn, at 1.7 and 2.6 times the measured."}, "notes": ["BoltzTraP2 interpolated the bands from 210 irreducible k-points. The sums over the Fermi surface are at 300 K, without spin–orbit coupling. The plasma frequency is Drude's, unscreened. All electrons are taken to have one mean free path λ, which isn't calculated. Correlations that make electrons heavier are left out."], "caution": "The crystal's structure or ground state is in some doubt; see the notes after the results.", "structure": {"cell": {"a": 4.255, "c": 9.888}, "sites": [["Zr", "2a", 0, 0, 0], ["In", "2b", 0, 0, 0.5], ["In", "4d", 0, 0.5, 0.25]], "relaxed_in": "r²SCAN", "starting_structure": "a calculated one from the Materials Project"}, "values": {"plasma_frequency_eV": 4.48, "rms_fermi_velocity_1e5_m_per_s": 7.26, "resistivity_times_mean_free_path_1e-16_ohm_m2": 18.5, "lowest_plasma_frequency_eV": 4.16, "highest_plasma_frequency_eV": 4.63, "resistivity_times_mean_free_path_along_best_axis_1e-16_ohm_m2": 18.0, "resistivity_times_mean_free_path_along_worst_axis_1e-16_ohm_m2": 19.4}, "ground_state": {"method": "r²SCAN", "program": "our DFT code", "energy_above_hull_meV_per_atom": 0, "magnetic_order": "none"}, "notes_on_the_results": {"notes": ["The plasma frequency is 4.63 eV in the ab plane and 4.16 along c, with a root mean square of 4.48.", "The resistivity times λ is 18.0 × 10⁻¹⁶ Ω m² in the ab plane and 19.4 along c, with a harmonic mean of 18.5.", "The remaining notes are on the crystal's structure and ground state.", "Only estimates put some other structures of this formula higher, so one may still be lower. They rest partly on a stored DFT result in ABINIT's r²SCAN, shifted by a fit to the scale of our DFT code's r²SCAN, and partly on a structure that a learned potential relaxed, and DFT didn't."]}, "run_times": {"this_property": ["Our DFT code, r²SCAN single point with band energies, 3 runs (4 atoms, 512 k-points): from 9 s (bands at 89 k-points) to 13 s (bands at 210 k-points) on 4 vCPUs, summing to 34 s.", "BoltzTraP2, band interpolation and Boltzmann transport, 2 runs (4 atoms, 3 bands): 5 s (210 irreducible k-points) and 8 s (89 irreducible k-points) on 4 vCPUs (Intel Xeon).", "Together these used 3.1 vCPU-minutes."]}}